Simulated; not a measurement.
{"formula": "Ce2GeBrCl", "space_group": "P3m1", "property": "a calculation that gave no result", "of": {"calculation": "relaxation and ground state"}, "method": {"name": "r²SCAN+rVV10", "program": "dft"}, "structure": {"cell": {"a": 4.349, "c": 10.207}, "sites": [["Ce", "1a", 0, 0, 0], ["Ce", "1b", "1/3", "2/3", 0.3372], ["Ge", "1c", "2/3", "1/3", 0.1698], ["Br", "1a", 0, 0, 0.5156], ["Cl", "1b", "1/3", "2/3", 0.8462]], "relaxed_in": null, "starting_structure": "a calculated one from the Open Quantum Materials Database"}, "notes_on_the_results": {"notes": ["The electrons settled in another state when the bands were calculated."]}, "run_times": {"relaxation_and_ground_state": ["The learned potential PET-MAD, first guess at the structure, which DFT may not use (5 atoms): 17 s on 4 vCPUs (Intel Xeon).", "r²SCAN+rVV10 single point, 11 runs (5 atoms, spin-polarised): from 84 s (72 k-points) to 5.4 min (576 k-points, light settings) on 4 vCPUs (Intel Xeon), summing to 40 min.", "r²SCAN+rVV10 single point, 12 runs (spin-polarised): from 73 s (10 atoms, 225 k-points, light settings) to 41 min (20 atoms, 144 k-points, light settings) on 16 vCPUs (Intel Xeon), summing to 92 min.", "r²SCAN+rVV10 single point (20 atoms, 144 k-points, spin-polarised, light settings): 17 min on 32 vCPUs (Intel Xeon).", "r²SCAN+rVV10 relaxation, 4 runs (spin-polarised): from 2.1 min (5 atoms, 576 k-points, 4 steps) to 8.2 min (10 atoms, 120 k-points, 5 steps) on 16 vCPUs (Intel Xeon), summing to 18 min.", "r²SCAN+rVV10 relaxation (10 atoms, 288 k-points, spin-polarised, 5 steps): 8.0 min on 32 vCPUs (Intel Xeon).", "r²SCAN+rVV10 single point (5 atoms, 405 k-points, light settings): 11 s on 4 vCPUs (Intel Xeon).", "r²SCAN+rVV10 single point, with its SCF unconverged (20 atoms, 144 k-points, spin-polarised, light settings): 26 min on 16 vCPUs (Intel Xeon).", "r²SCAN+rVV10 relaxation, with its SCF unconverged (10 atoms, 288 k-points, spin-polarised): 7.4 min on 16 vCPUs (Intel Xeon).", "r²SCAN+rVV10 single point with band energies, 5 runs (5 atoms, 576 k-points, bands at 113 k-points, spin-polarised): 97 s to 2.8 min each on 16 vCPUs (Intel Xeon), summing to 11 min.", "Together these used 57 vCPU-hours."]}}